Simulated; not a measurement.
{"formula": "TeSO4", "space_group": "C2/c", "property": "band gap", "method": {"name": "HSE06, without phonons or spin–orbit coupling, but for the values that name the coupling", "program": "dft", "known_error": "In our tests on 150 semiconductors to which it gave 1 to 4 eV, HSE06 missed the measured gap by 0.3 eV on average, and was up to about 1 eV too narrow in ionic ones."}, "notes": ["HSE06's band edges were sought on its k-mesh, at points where the ground state's bands lie at or near their edges, and where its own levels pointed to a narrower gap. So a place that symmetry doesn't fix is usually taken from those bands, and is only rough.", "The change that spin–orbit coupling makes to the gap is from HSE06 made self-consistent with it.", "Coordinates of k are in the reciprocal axes of the conventional cell."], "structure": {"cell": {"a": 7.769, "b": 12.045, "c": 5.235, "beta": 113.85}, "sites": [["Te", "4e", 0, 0.0704, 0.25], ["S", "4e", 0, 0.3994, 0.25], ["O", "8f", 0.091, 0.3349, 0.5028], ["O", "8f", 0.1564, 0.0345, 0.6704]], "relaxed_in": "r²SCAN+rVV10", "starting_structure": "a calculated one from the Alexandria database"}, "values": {"band_gap_eV": 3.69, "gap_type": "indirect", "valence_top_at": "zone-boundary point k = (0, 1, 0)", "conduction_bottom_at": "Γ", "least_direct_gap_eV": 3.86, "least_direct_gap_at": "near k = (0, 0.56, 0)", "band_gap_with_spin_orbit_eV": 3.69, "least_direct_gap_with_spin_orbit_eV": 3.86}, "ground_state": {"method": "r²SCAN+rVV10", "program": "dft", "energy_above_hull_meV_per_atom": 163, "band_gap_eV": 2.71, "band_gap_with_spin_orbit_eV": 2.71, "magnetic_order": "none"}, "notes_on_the_results": {"notes": ["The remaining notes are on the crystal's structure and ground state.", "Another structure of this formula, one built by analogy with a form of TeSeO₄, in space group Ima2, whose strongest bonds, judged by their lengths, form a three-dimensional network, lies 72 meV per atom below the crystal."]}, "run_times": {"this_property": ["HSE06 single point with band energies, 2 runs (12 atoms): 12 s (24 k-points, bands at 1 k-point) and 25 s (45 k-points, bands at 7 k-points) on 16 vCPUs (AMD EPYC).", "HSE06+SOC single point with band energies (12 atoms, 24 k-points, bands at 1 k-point): 81 s on 16 vCPUs (AMD EPYC).", "Together these used 31 vCPU-minutes."]}}